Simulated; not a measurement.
{"formula": "NaLuS2", "space_group": "R-3m", "property": "relaxed structure and ground state", "method": {"name": "LDA", "program": "dft", "in_general": "The crystal is relaxed with density functional theory in a plane-wave PAW code, using LDA, the local density approximation, with spin. DFT starts from a learned potential's guess (PET-MAD or PET-OMat) where that lies near the starting structure, and from the starting structure too where the guess goes far. A few collinear magnetic orders are tried wherever a moment survives, and the relaxation keeps the starting symmetry unless such an order lowers it. All this is at 0 K, for perfectly ordered crystals, without zero-point energy, spin–orbit coupling, a Hubbard U or long-range dispersion forces.", "caveats": ["Its PAW files were made for PBE, and in tests two programs' LDA formation energies typically differed by 0.01 eV per atom, and by 0.02 in oxides."]}, "structure": {"cell": {"a": 3.806, "c": 19.378}, "sites": [["Na", "3a", 0, 0, 0], ["Lu", "3b", 0, 0, 0.5], ["S", "6c", 0, 0, 0.2422]], "relaxed_in": "LDA", "starting_structure": "a measured one from the Crystallography Open Database", "before_relaxation": {"space_group": "R-3m", "cell": {"a": 3.891, "c": 19.85}, "sites": [["Na", "3a", 0, 0, 0], ["Lu", "3b", 0, 0, 0.5], ["S", "6c", 0, 0, 0.2415]]}}, "values": {"volume_Å3_per_atom": 20.26, "density_g_per_cm3": 5.37, "formation_energy_eV_per_atom": -1.897, "band_gap_eV": 1.89, "least_direct_gap_eV": 2.92, "magnetic_order": "none"}, "measured": ["Measured at 300 K: a = 3.891 Å and c = 19.850 Å (Fábry et al., Acta Crystallographica C, 2014; COD 2019541). The relaxed volume is 6.6% smaller. In the measured cell, the relaxed fractional coordinates put every atom within 0.02 Å of its measured place."], "notes_on_the_results": {"notes": ["Relaxed NaLuS₂: space group R-3m, 4 atoms in the primitive cell, 20.26 Å³ per atom, 5.37 g/cm³", "Neighbours: Na has 6 S at 2.82 Å [NaS₆ octahedron, angles 85 to 95°]. Lu has 6 S at 2.64 Å [LuS₆ octahedron]. S has 3 Lu at 2.64 Å and 3 Na at 2.82 Å. The shortest Na–Na distance is 3.81 Å, Lu–Lu 3.81 Å and Na–Lu 3.91 Å.", "Formation energy: −1.897 eV per atom, from bcc Na (space group Im-3m), hcp Lu (space group P6_3/mmc) and orthorhombic S₈ (space group Fddd).", "Magnetism: no moments survive from a start with parallel spins.", "Band gap (LDA): 1.89 eV, indirect, from Γ to the zone-boundary point k = (0, 0.5, 1). The least direct gap is 2.92 eV, at the zone-boundary point k = (0, 0.5, 1). Here k is in the reciprocal axes of the conventional cell."]}, "run_times": {"this_calculation": ["LDA single point, 2 runs (4 atoms): 2 s (108 k-points, spin-polarised) and 3 s (500 k-points) on 4 vCPUs (AMD EPYC).", "LDA relaxation (4 atoms, 108 k-points, 5 steps): 3 s on 4 vCPUs (AMD EPYC).", "LDA single point with band energies, 2 runs (4 atoms, 108 k-points): 3 s (bands at 88 k-points) and 3 s (bands at 8 k-points) on 4 vCPUs (AMD EPYC).", "Together these used 56 vCPU-seconds."]}}